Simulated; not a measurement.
{"formula": "Na3CrF6", "space_group": "P2_1/c", "property": "relaxed structure and formation energy", "method": {"name": "r²SCAN+U (U = 1 eV on Cr)", "program": "dft", "known_error": "On oxides and halides with a U in our tests, it missed measured formation enthalpies by 0.03 eV per atom and volumes by 1% on average. Its competing phases and elements may have used any of our builds. Put on one zero, their energies agreed within 0.13 meV per atom in nine of ten, but about one magnetic run in fifty ended in another state."}, "notes": ["A learned potential took the relaxation's first steps, and DFT finished it. No distortion of lower symmetry was looked for, except any that an order of spins or orbitals brings, so the crystal may be unstable against one.", "The hull is built from a list of measured and predicted phases of these elements, in the same method. Most of those were relaxed by a learned potential and then loosely by DFT, which in a few left the potential's cell as it was.", "The energies of the metals with a U, and of O₂, F₂ and Cl₂, each have a shift that is fitted to measured formation enthalpies.", "In our tests on fluorides of Cr and Co, the method favoured the metal's higher valence by about 0.2 eV per metal atom, which bears on the energy above the hull.", "A label such as Na1 counts that element's sites, in the structure's order.", "The formation energy is relative to bcc Na, Cr's fitted energy and F₂'s fitted energy.", "In our tests on five chlorides and bromides, the gap in r²SCAN with a U was up to 1.5 eV too narrow. We have tested no fluoride, whose gap may be several eV too narrow.", "r²SCAN+U can choose the wrong magnetic order, or give one to a crystal that really has none."], "caution": "Some of these results are doubtful; see the notes after them.", "structure": {"cell": {"a": 5.43, "b": 5.697, "c": 9.495, "beta": 124.27}, "sites": [["Na", "2a", 0, 0, 0], ["Na", "4e", 0.2246, 0.0621, 0.7445], ["Cr", "2d", 0.5, 0, 0.5], ["F", "4e", 0.16, 0.1783, 0.4466], ["F", "4e", 0.2591, 0.7216, 0.4272], ["F", "4e", 0.3934, 0.0562, 0.2731]], "relaxed_in": "r²SCAN+U (U = 1 eV on Cr)", "before_relaxation": {"source": "a measured one from the Crystallography Open Database", "space_group": "P2_1/c", "cell": {"a": 5.491, "b": 5.702, "c": 9.601, "beta": 124.5}, "sites": [["Na", "2a", 0, 0, 0], ["Na", "4e", 0.231, 0.0554, 0.7458], ["Cr", "2d", 0.5, 0, 0.5], ["F", "4e", 0.1655, 0.1761, 0.4497], ["F", "4e", 0.2652, 0.7225, 0.4314], ["F", "4e", 0.3874, 0.0536, 0.275]]}}, "values": {"formation_energy_eV_per_atom": -3.083, "energy_above_hull_meV_per_atom": 0, "band_gap_eV": 4.23, "gap_is_direct": true, "least_direct_gap_eV": 4.23, "density_g_per_cm3": 3.21, "volume_Å3_per_atom": 12.14, "magnetic_order": "ferromagnetic", "kind_of_order_is_decided_in_this_method": false, "net_moment_μB_per_formula_unit": 3.0, "dimensions_of_bonding": 3, "is_polar": false, "nearest_neighbours_Å": {"Cr–F": 1.91, "Na–F": 2.21}, "neighbours": {"Na1": "6 F (2 at 2.21 and 4 at 2.27 Å) [NaF₆ octahedron, angles 85 to 95°]", "Na2": "8 F at 2.27 to 2.93 Å [1 more F at 3.33 Å]", "Cr": "6 F (2 at 1.91 and 4 at 1.92 Å) [CrF₆ octahedron]", "F1": "1 Cr at 1.91 Å and 4 Na (2 at 2.21 to 2.29 and 2 at 2.60 to 2.73 Å)", "F2": "1 Cr at 1.92 Å and 4 Na (3 at 2.27 to 2.50 and 1 at 2.93 Å)", "F3": "1 Cr at 1.92 Å and 3 Na (2 at 2.27 and 1 at 2.32 Å)"}, "shortest_distances_of_other_pairs_Å": {"Na–Na": 3.15, "Na–Cr": 3.2}, "lowest_mixture_of_other_formulas": [{"formula": "Na2CrF5", "space_group": "C2/c", "share_of_atoms": 0.8, "formation_energy_eV_per_atom": -3.064, "structure_is_from": "Alexandria"}, {"formula": "NaF", "space_group": "Fm-3m", "share_of_atoms": 0.2, "formation_energy_eV_per_atom": -2.962, "structure_is_from": "the Materials Project"}], "energy_above_that_mixture_meV_per_atom": -40}, "measured": ["Measured at an unlisted temperature: a = 5.491 Å, b = 5.702 Å, c = 9.601 Å and β = 124.50° (Brunton, Materials Research Bulletin 4, 621, 1969; COD 1534335). The relaxed volume is 2.0% smaller. In the measured cell, the relaxed fractional coordinates put every atom within 0.05 Å of its measured place.", "Measured: volume 12.39 Å³/atom (diffraction)."], "notes_on_the_results": {"notes": ["The lowest orders that were compared lie within 1 meV per magnetic atom of each other, so in this method the crystal would order only below about 10 K, if at all, unless other pairs of spins couple more strongly.", "Through its 6 F, Na1 shares faces with 2 Na, edges with 4 Na, and corners with 2 Na (Na–F–Na 112°) and 6 Cr. Through its 8 F, Na2 shares faces with 1 Na and 1 Cr, edges with 6 Na and 2 Cr, and corners with 7 Na and 1 Cr. Through its 6 F, Cr shares faces with 2 Na, edges with 4 Na, and corners with 8 Na.", "Another structure of this formula, one from the Materials Project in space group Fm-3m, lies 91 meV per atom above the crystal.", "The relaxed crystal is itself among the listed phases, one from the Materials Project, and the Materials Project or the COD lists a sample in its space group.", "The magnetic order is undecided, since the lowest states are too close to rank with confidence.", "The gap depends on the order: in r²SCAN+U and on the same k-points, another state, with opposed spins and no net moment, has a gap that is 0.07 eV wider.", "Occupations of the d shells' natural orbitals, out of 1 for each spin, with U = 1 eV on Cr: Cr, majority 0.98 × 3, 0.24 × 2 and minority 0.20 × 2, 0.09 × 3.", "The band gap is direct, at Γ. Both edges of the gap belong to the majority spin."]}, "run_times": {"relaxation_and_ground_state": ["r²SCAN+U single point, 6 runs (20 atoms): from 14 s (36 k-points, light settings) to 17 s (48 k-points, spin-polarised, light settings) on 4 vCPUs (AMD EPYC), summing to 93 s.", "r²SCAN+U single point, 11 runs (spin-polarised): from 8 s (20 atoms, 36 k-points, light settings) to 50 s (40 atoms, 100 k-points) on 16 vCPUs (AMD EPYC), summing to 3.4 min.", "r²SCAN+U relaxation (20 atoms, 36 k-points, spin-polarised, 6 steps): 15 s on 16 vCPUs (AMD EPYC).", "r²SCAN+U single point with band energies, 2 runs (20 atoms, 200 k-points, spin-polarised): 19 s (bands at 10 k-points) and 33 s (bands at 99 k-points) on 16 vCPUs (AMD EPYC).", "Together these used 78 vCPU-minutes."]}}